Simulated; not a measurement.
{"material": "amorphous As₁₀Se₆₀S₃₀", "nominal_atomic_percent": {"As": 10.0, "S": 30.0, "Se": 60.0}, "how_its_cells_were_made": "A learned potential (a NEP) cooled 6 melts of about 100 atoms (starting temperature 1200 K) at 0.7 K/ps, under 0.3 GPa, and another, PET-MAD, annealed them. VASP, in r²SCAN+rVV10 without spin, then relaxed each glass's atoms and volume at 0 K. The melts were cooled under a load, which was chosen to bring six trial glasses near their measured densities. So fast a quench leaves more disorder than a real glass has, and the composition may really crystallise or unmix.", "cell": "Number 6 of 6. One cell's values scatter about the glass's.", "atoms_in_the_cell": {"As": 10, "S": 30, "Se": 60}, "structure": {"method": "A learned potential's quench, last relaxed in r²SCAN+rVV10 by our DFT code.", "cubic_cell_side_angstrom": 14.259, "positions_angstrom": {"As": [[0.89, 0.76, 8.43], [11.61, 13.88, 5.66], [13.86, 8.95, 11.94], [6.52, 14.18, 8.08], [3.41, 12.64, 8.37], [7.17, 5.69, 11.18], [2.88, 1.47, 14.2], [9.05, 9.46, 5.12], [4.09, 10.76, 3.87], [6.88, 13.77, 13.38]], "S": [[11.19, 0.08, 3.47], [13.88, 13.65, 5.59], [4.3, 6.62, 2.69], [4.04, 8.04, 1.24], [12.13, 4.52, 1.06], [9.35, 2.64, 1.67], [2.41, 10.6, 8.0], [1.16, 14.13, 2.08], [10.73, 2.91, 8.33], [0.26, 9.02, 1.06], [10.46, 11.48, 10.38], [8.5, 13.32, 7.27], [7.41, 11.08, 5.03], [12.31, 12.89, 2.54], [8.22, 5.59, 7.13], [8.19, 12.96, 5.27], [10.23, 0.87, 13.05], [1.76, 8.59, 12.55], [8.8, 4.09, 10.81], [13.05, 0.55, 9.29], [12.66, 8.12, 4.59], [2.93, 0.9, 2.16], [0.56, 5.66, 10.2], [10.56, 10.47, 12.18], [12.97, 9.37, 14.0], [5.61, 12.13, 8.23], [8.74, 5.03, 5.21], [13.78, 1.32, 12.73], [5.09, 9.61, 10.33], [1.37, 10.41, 9.77]], "Se": [[4.77, 0.05, 5.25], [5.26, 4.27, 10.69], [1.96, 1.98, 10.24], [1.8, 6.54, 13.37], [5.08, 9.93, 1.81], [1.57, 3.6, 0.49], [0.56, 2.64, 6.99], [3.71, 6.86, 8.97], [0.12, 3.42, 12.89], [8.88, 9.13, 7.53], [11.96, 10.65, 8.98], [0.43, 1.32, 4.97], [9.06, 6.01, 1.74], [9.83, 7.0, 7.75], [2.79, 7.15, 4.21], [14.04, 4.88, 4.1], [11.52, 11.45, 5.57], [11.26, 11.11, 3.2], [3.87, 8.87, 5.41], [2.98, 13.06, 5.96], [9.26, 8.69, 12.26], [4.06, 0.9, 10.35], [12.13, 0.75, 14.11], [11.59, 3.05, 6.21], [7.46, 12.49, 11.44], [4.45, 13.26, 13.76], [3.97, 2.31, 5.58], [9.11, 2.72, 13.75], [4.58, 4.71, 13.81], [4.01, 5.31, 7.35], [7.68, 0.27, 10.24], [13.83, 5.85, 8.31], [3.68, 13.1, 11.45], [7.96, 8.0, 2.16], [7.35, 7.91, 4.44], [1.56, 12.03, 1.47], [10.32, 4.89, 12.15], [11.36, 6.73, 10.72], [9.4, 2.92, 5.36], [13.94, 11.83, 9.79], [5.05, 2.36, 13.81], [12.3, 6.09, 5.27], [7.28, 9.69, 13.23], [6.81, 5.42, 13.6], [5.41, 3.56, 8.52], [5.71, 8.22, 8.77], [1.71, 10.79, 3.45], [0.51, 6.86, 1.21], [5.46, 8.6, 12.27], [12.36, 2.63, 9.71], [7.61, 12.42, 0.96], [5.92, 3.41, 4.95], [12.65, 3.41, 2.97], [7.53, 1.38, 2.27], [0.89, 7.5, 7.1], [13.72, 9.13, 6.37], [5.94, 3.07, 2.6], [5.75, 13.22, 2.18], [11.42, 6.52, 1.45], [13.34, 6.49, 11.92]]}}, "density": {"method": "The volume that VASP's r²SCAN+rVV10 gave after the learned potential's quench.", "known_error": "It was about 4% under the measured density in 32 chalcogenide glasses and films.", "g_per_cm3": 3.69}, "thermal_conductivity": {"method": "Calculated by the harmonic theory of Allen and Feldman, in r²SCAN+rVV10 without spin, by our plane-wave PAW DFT code. That relaxed the cell's atoms again at its volume, to 0.003 eV/Å, and found its force constants by perturbation theory, at 300 eV and Γ. They were interpolated to 4×4×4 wavevectors, with the long-ranged forces of the Born charges. A mode's diffusivity sums its couplings to the others by the heat flux, and we gave that sum's delta function a Gaussian's standard deviation of 0.42 meV, which is four spacings of the lower half of the modes. The modes have Bose–Einstein statistics, and the structure is frozen at every temperature. Anharmonicity, the long free paths of sound waves, any electrons' heat and a film's interfaces are left out.", "known_error": "It usually reads low, and it failed its check on changes. For about 35 chalcogenide glasses and films at room temperature, it gave a median of about 0.75 of the measured value, and 0.6 to 1.15 for eight in ten. Most bulk selenides read about 0.7, as did Ge₂Sb₂Te₅, the best-measured film, while one laboratory's films and two Te-rich glasses mostly read high. It followed the changes among bulk Ge–Ga–Se glasses, but among like tellurides it did worse than assuming none. Other temperatures are unchecked, and many such glasses soften or crystallise below 600 K.", "at_300_k_w_per_m_k": 0.131, "along_x_y_and_z_at_300_k_w_per_m_k": [0.129, 0.124, 0.138], "by_temperature_w_per_m_k": {"100 K": 0.122, "150 K": 0.127, "200 K": 0.129, "250 K": 0.13, "300 K": 0.131, "400 K": 0.131, "500 K": 0.132, "600 K": 0.132}}, "dielectric_response": {"method": "Perturbation theory in r²SCAN+rVV10 by our DFT code, on one shifted k-point, with the ions' part from the harmonic modes at Γ. One soft mode can dominate that part in a cell.", "known_error": "These weren't checked against measurements, and defect levels in a quenched cell's gap can inflate them. In 99 chalcogenide cells the electronic constant was a median 6% above that of a method in VASP, and the static one 9%. In this cell, the program warned that the k-points may be too few for this response.", "electronic_dielectric_constant": 7.16, "static_dielectric_constant": 12.1, "mean_born_charges_e": {"As": 1.76, "S": -0.38, "Se": -0.1}}, "run_times": ["r²SCAN+rVV10 relaxation, perturbation theory with a field and Allen–Feldman sums in our DFT code (100 atoms): 875 s on 16 vCPUs (AMD EPYC)."]}